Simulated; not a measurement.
{"formula": "Ca2LaPaO6", "space_group": "R3", "property": "band gap", "method": {"name": "HSE06, without phonons or spin–orbit coupling, but for the values that name the coupling", "program": "dft", "known_error": "In our three tests on gaps that end in an empty f level, HSE06 without spin–orbit coupling lay 0 to 1.1 eV above the measured optical gap."}, "notes": ["HSE06's band edges were sought on its k-mesh, at points where the ground state's bands lie at or near their edges, and where its own levels pointed to a narrower gap. So a place that symmetry doesn't fix is usually taken from those bands, and is only rough.", "The change that spin–orbit coupling makes to the gap is from HSE06 made self-consistent with it.", "Coordinates of k are in the reciprocal axes of the conventional cell.", "The remaining notes are on the crystal's structure and ground state.", "Few compounds of Pa have been made, so a missing competing phase is likelier than usual."], "values": {"band_gap_eV": 5.41, "gap_type": "indirect", "valence_top_at": "near k = (0, 0.46, 0.86)", "conduction_bottom_at": "zone-boundary point k = (0.5, 0, 0.5)", "least_direct_gap_eV": 5.46, "least_direct_gap_at": "near k = (0.05, 0.43, 0.76)", "band_gap_with_spin_orbit_eV": 5.16, "gap_type_with_spin_orbit": "indirect, but nearly direct", "least_direct_gap_with_spin_orbit_eV": 5.18}, "structure": {"cell": {"a": 5.95, "c": 15.353}, "sites": [["Ca", "3a", 0, 0, 0], ["Ca", "3a", 0, 0, 0.4934], ["La", "3a", 0, 0, 0.219], ["Pa", "3a", 0, 0, 0.7085], ["O", "9b", 0.0408, 0.3472, 0.7726], ["O", "9b", 0.0548, 0.6647, 0.2801]], "relaxed_in": "r²SCAN", "starting_structure": "a calculated one from the Alexandria database"}, "ground_state": {"method": "r²SCAN", "program": "dft", "energy_above_hull_meV_per_atom": 77, "band_gap_eV": 3.86, "band_gap_with_spin_orbit_eV": 3.61, "magnetic_order": "none"}, "run_times": {"this_property": ["HSE06 single point with band energies, 2 runs (10 atoms): 36 s (3×3×3 k-mesh, bands at 5 k-points) and 60 s (50 k-points, bands at 4 k-points) on 16 vCPUs (Intel Xeon).", "HSE06+SOC single point with band energies (10 atoms, 3×3×3 k-mesh, bands at 5 k-points): 3.0 min on 16 vCPUs (Intel Xeon).", "Together these used 74 vCPU-minutes."]}}